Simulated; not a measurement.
{"formula": "VNi9Zn2", "space_group": "P4/mmm", "property": "relaxed structure and formation energy", "method": {"name": "r²SCAN", "program": "dft", "known_error": "On magnetic metals in our tests, it missed measured formation enthalpies by 0.08 eV per atom and volumes by 2% on average. Its competing phases and elements may have used any of our builds. Put on one zero, their energies agreed within 0.13 meV per atom in nine of ten, but about one magnetic run in fifty ended in another state."}, "notes": ["A learned potential took the relaxation's first steps, and DFT finished it. No distortion of lower symmetry was looked for, except any that an order of spins or orbitals brings, so the crystal may be unstable against one.", "The hull is built from a list of measured and predicted phases of these elements, in the same method. Most of those were relaxed by a learned potential and then loosely by DFT, which in a few left the potential's cell as it was.", "In our tests the cohesive energies of 22 transition metals missed by 0.4 eV per atom on average, and a compound carries its elements' errors in proportion.", "The states at the Fermi level are averaged over about 0.1 eV.", "A label such as Ni1 counts that element's sites, in the structure's order.", "The formation energy is relative to bcc V, ferromagnetic fcc Ni and hcp Zn.", "Our list of phases has no other structure of this formula, so none was compared.", "r²SCAN can give a metal moments that are too large, or that the real one lacks, and can choose the wrong order."], "caution": "Some of these results are doubtful; see the notes after them.", "structure": {"cell": {"a": 3.525, "c": 10.564}, "sites": [["V", "1a", 0, 0, 0], ["Ni", "1c", 0.5, 0.5, 0], ["Ni", "2e", 0, 0.5, 0.5], ["Ni", "2h", 0.5, 0.5, 0.3322], ["Ni", "4i", 0, 0.5, 0.1624], ["Zn", "2g", 0, 0, 0.3332]], "relaxed_in": "r²SCAN", "before_relaxation": {"source": "a calculated one, made by putting other elements into a structure from the Materials Project or the Crystallography Open Database and relaxing it with the learned potential PET-OMat", "space_group": "P4/mmm", "cell": {"a": 3.563, "c": 10.646}, "sites": [["V", "1a", 0, 0, 0], ["Ni", "1c", 0.5, 0.5, 0], ["Ni", "2e", 0, 0.5, 0.5], ["Ni", "2h", 0.5, 0.5, 0.3315], ["Ni", "4i", 0, 0.5, 0.1617], ["Zn", "2g", 0, 0, 0.3331]]}}, "values": {"formation_energy_eV_per_atom": -0.172, "energy_above_hull_meV_per_atom": 6, "cohesive_energy_eV_per_atom": 4.3, "band_gap_eV": 0.0, "states_at_fermi_level_per_eV_per_atom": 0.55, "unenhanced_sommerfeld_coefficient_mJ_per_K2_per_mol_of_atoms": 1.3, "density_g_per_cm3": 8.98, "volume_Å3_per_atom": 10.94, "magnetic_order": "ferromagnetic", "kind_of_order_is_decided_in_this_method": false, "net_moment_μB_per_formula_unit": 2.43, "dimensions_of_bonding": 3, "is_polar": false, "nearest_neighbours_Å": {"Ni–Ni": 2.46, "V–Ni": 2.46, "Ni–Zn": 2.49}, "neighbours": {"V": "12 Ni (8 at 2.46 and 4 at 2.49 Å) [cuboctahedron]", "Ni1": "8 Ni at 2.46 Å and 4 V at 2.49 Å [cuboctahedron]", "Ni2": "4 Zn at 2.49 Å and 8 Ni (4 at 2.49 and 4 at 2.50 Å) [cuboctahedron]", "Ni3": "4 Zn at 2.49 Å and 8 Ni (4 at 2.50 and 4 at 2.51 Å) [cuboctahedron]", "Ni4": "2 V at 2.46 Å, 8 Ni (2 at 2.46, 4 at 2.49 and 2 at 2.51 Å) and 2 Zn at 2.52 Å [cuboctahedron]", "Zn": "12 Ni (8 at 2.49 and 4 at 2.52 Å) [cuboctahedron]"}, "shortest_distances_of_other_pairs_Å": {"V–Zn": 3.52, "Zn–Zn": 3.52, "V–V": 3.53}, "lowest_mixture_of_other_formulas": [{"formula": "VNi6Zn", "space_group": "P4/mmm", "share_of_atoms": 0.667, "formation_energy_eV_per_atom": -0.205, "structure_is_from": "Alexandria"}, {"formula": "NiZn", "space_group": "P4/mmm", "share_of_atoms": 0.167, "formation_energy_eV_per_atom": -0.254, "structure_is_from": "the Materials Project"}, {"formula": "Ni", "share_of_atoms": 0.167}], "energy_above_that_mixture_meV_per_atom": 6}, "notes_on_the_results": {"notes": ["The relaxed crystal is itself among the listed phases, one from Alexandria.", "The magnetic order is undecided, since the lowest states are too close to rank with confidence."]}, "run_times": {"relaxation_and_ground_state": ["The learned potential PET-OMat, first guess at the structure, which DFT may not use (12 atoms): 12 s on 4 vCPUs (AMD EPYC).", "r²SCAN single point, 14 runs (12 atoms): from 10 s (324 k-points, light settings) to 30 s (324 k-points, spin-polarised, light settings) on 4 vCPUs (AMD EPYC), summing to 4.9 min.", "r²SCAN single point, 8 runs (spin-polarised): from 16 s (12 atoms, 784 k-points) to 2.1 min (24 atoms, 200 k-points, light settings) on 16 vCPUs, summing to 8.4 min.", "r²SCAN relaxation (12 atoms, 288 k-points, spin-polarised, 5 steps): 16 s on 16 vCPUs (AMD EPYC).", "r²SCAN single point, 4 runs (24 atoms, spin-polarised, light settings): from 2.3 min (192 k-points) to 13 min (200 k-points) on 16 vCPUs (AMD EPYC), summing to 32 min.", "r²SCAN single point, with its SCF unconverged (24 atoms, 192 k-points, spin-polarised, light settings): 7.0 min on 16 vCPUs (AMD EPYC).", "r²SCAN single point with band energies (12 atoms, 784 k-points, bands at 164 k-points, spin-polarised): 18 s on 16 vCPUs (AMD EPYC).", "Together these used 13 vCPU-hours."]}}